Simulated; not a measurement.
{"formula": "Ta3O6N", "space_group": "Cm", "property": "surface energy and band edges", "of": {"face": "(1 1 0)", "terminations": ["O, with O at 0.37 Å, O at 0.49 Å, TaO at 0.79 Å, O at 0.95 Å and TaON at 1.18 Å beneath it as cut", "O, with O at 0.10 Å, TaO at 0.42 Å, O at 0.59 Å and O at 0.73 Å beneath it as cut"]}, "method": {"name": "r²SCAN on a slab", "program": "dft"}, "notes": ["The cut breaks 6.4 Ta–O (1.93 to 2.00 Å) and 1.8 Ta–N (2.03 to 2.05 Å) bonds per nm², for the two new faces together.", "The slab's two sides differ, so its energy and stress are their means, and any pair of numbers is in the order of the terminations.", "The slab is bare and stoichiometric. A learned potential (PET-OMat) chose its cut.", "The values leave out spin–orbit coupling.", "The remaining notes are on the crystal's structure and ground state.", "The gap in r²SCAN is typically 20 to 30% too narrow, by our tests."], "caution": "Some of these results are doubtful; see the notes after them.", "values": {"mean_surface_energy_J_per_m2": null, "ionisation_energy_eV": null, "electron_affinity_eV": null}, "structure": {"cell": {"a": 20.724, "b": 3.855, "c": 11.924, "beta": 120}, "sites": [["Ta", "2a", 0, 0, 0], ["Ta", "2a", 0.0238, 0, 0.7457], ["Ta", "2a", 0.1027, 0, 0.3717], ["Ta", "2a", 0.2098, 0, 0.7411], ["Ta", "2a", 0.6284, 0, 0.0036], ["Ta", "2a", 0.7354, 0, 0.3705], ["Ta", "2a", 0.8113, 0, 0.0002], ["Ta", "2a", 0.8391, 0, 0.7391], ["Ta", "2a", 0.9199, 0, 0.373], ["O", "2a", 0.0184, 0, 0.3846], ["O", "2a", 0.0474, 0, 0.1844], ["O", "2a", 0.1269, 0, 0.7587], ["O", "2a", 0.1661, 0, 0.5629], ["O", "2a", 0.2104, 0, 0.37], ["O", "2a", 0.2946, 0, 0.9596], ["O", "2a", 0.3216, 0, 0.7477], ["O", "2a", 0.4187, 0, 0.3721], ["O", "2a", 0.5175, 0, 0.0019], ["O", "2a", 0.5477, 0, 0.7915], ["O", "2a", 0.6287, 0, 0.3742], ["O", "2a", 0.6715, 0, 0.1816], ["O", "2a", 0.7153, 0, 0.9959], ["O", "2a", 0.7904, 0, 0.559], ["O", "2a", 0.8199, 0, 0.3586], ["O", "2a", 0.8718, 0, 0.1776], ["O", "2a", 0.8957, 0, 0.9591], ["O", "2a", 0.9689, 0, 0.5671], ["N", "2a", 0.0923, 0, 0.969], ["N", "2a", 0.7481, 0, 0.7832], ["N", "2a", 0.9438, 0, 0.7915]], "relaxed_in": "r²SCAN", "starting_structure": "a calculated one from the Materials Project", "slab": {"atoms": 150, "thickness_A": 18.8, "surface_cell": {"a": 10.54, "b": 11.39, "gamma": 114.3}}}, "ground_state": {"method": "r²SCAN", "program": "dft", "energy_above_hull_meV_per_atom": 9, "magnetic_order": "none"}, "notes_on_the_results": {"notes": ["As cut, the slab has an electric field inside, from a polar cut or from charge that passes between its sides, and it wasn't relaxed. Another termination of this face needn't have one. Such a field tilts a slab's levels, and makes its energy depend on its thickness. So its figures are unreliable, and none is given as a value."], "on_the_method": {"known_error": "None applies, since it gives no value."}}, "run_times": {"this_property": ["The learned potential PET-OMat, first guess at the structure, which DFT may not use (30 atoms): 15 s on 4 vCPUs (AMD EPYC).", "The learned potential PET-OMat, screening and relaxations of candidate slabs, 8 runs: from 7 s (at most 128 atoms) to 13 min (at most 128 atoms, 12 faces) on 16 vCPUs, summing to 34 min.", "r²SCAN single point, 15 runs: from 35 s (60 atoms, 12 k-points, cell with vacuum) to 14 min (150 atoms, 30 k-points, cell with vacuum) on 16 vCPUs (Intel Xeon), summing to 69 min.", "r²SCAN single point (30 atoms, 36 k-points): 64 s on 4 vCPUs (Intel Xeon).", "r²SCAN single point (240 atoms, 30 k-points, cell with vacuum): 28 min on 32 vCPUs (Intel Xeon).", "r²SCAN single point, 3 runs (30 atoms): from 28 s (36 k-points) to 99 s (28 k-points) on 4 vCPUs, summing to 2.8 min.", "r²SCAN single point, 2 runs: 2.0 min (180 atoms, 4 k-points, cell with vacuum) and 2.4 min (30 atoms, 525 k-points) on 16 vCPUs.", "r²SCAN relaxation in a fixed cell (180 atoms, 2 k-points, cell with vacuum, 7 steps): 2.0 min on 16 vCPUs (AMD EPYC).", "r²SCAN relaxation in a fixed cell (270 atoms, 2 k-points, cell with vacuum, 9 steps): 3.0 min on 16 vCPUs (Intel Xeon).", "r²SCAN single point with band energies (270 atoms, 4 k-points, bands at 10 k-points, cell with vacuum): 9.0 min on 16 vCPUs (Intel Xeon).", "r²SCAN single point with band energies, 2 runs (30 atoms, 24 k-points, bands at 1 k-point): 33 to 40 s each on 4 vCPUs (Intel Xeon).", "HSE06 single point (30 atoms, 24 k-points): 46 s on 16 vCPUs (AMD EPYC).", "HSE06 single point (180 atoms, 2 k-points, cell with vacuum): 7.4 min on 16 vCPUs (Intel Xeon).", "Together these used 50 vCPU-hours.", "These runs were for 6 cuts of its faces together."]}}